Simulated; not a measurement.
{"formula": "C17H13NO4Ti", "space_group": "P2_1", "property": "effective masses", "method": {"name": "r²SCAN+rVV10 without spin–orbit coupling or phonons, as the bare bands' conductivity masses, averaged over each edge's carriers at 300 K", "program": "The DFT code and BoltzTraP2 26.3.1"}, "notes": ["A carrier's mass is the harmonic mean over directions.", "The distance to the next band is the least at one k-point, among the states within 0.1 eV of the edge.", "Values are capped at 50 mₑ. A heavier mass is only rough, and the interpolation's noise can make it far too light.", "Coordinates of k are in the reciprocal axes of the conventional cell.", "The remaining notes are on the crystal's structure and ground state.", "In a crystal of molecules, the gap in r²SCAN+rVV10 was typically 35 to 45% narrower than by G₀W₀ in our tests."], "values": {"electron_mass_mₑ": 3.6, "electron_masses_by_direction_mₑ": {"along a": 1.7, "along b": 3.8, "normal to the ab plane": "over 50"}, "electron_density_of_states_mass_mₑ": 6.5, "effective_density_of_conduction_states_at_300_K_per_cm3": 4.1e+20, "conduction_bottom_at": "zone-boundary point k = (0.5, 0.5, 0)", "distance_to_the_next_conduction_band_eV": 0.0, "hole_mass_mₑ": 10, "hole_masses_by_direction_mₑ": {"along b": 5.9, "along a": 7.9, "normal to the ab plane": "over 50"}, "hole_density_of_states_mass_mₑ": 14, "effective_density_of_valence_states_at_300_K_per_cm3": 1.3e+21, "valence_top_at": "zone-boundary point k = (0.5, 0.5, 0)", "distance_to_the_next_valence_band_eV": 0.0}, "structure": {"cell": {"a": 7.898, "b": 7.633, "c": 11.34, "beta": 97.13}, "sites": [["N", "2a", 0.208, 0.0015, 0.2457], ["H", "2a", 0.0166, 0.7675, 0.9488], ["H", "2a", 0.0354, 0.7008, 0.5735], ["H", "2a", 0.061, 0.6481, 0.1631], ["H", "2a", 0.1406, 0.8531, 0.7634], ["H", "2a", 0.1873, 0.5708, 0.3872], ["H", "2a", 0.2196, 0.1555, 0.7121], ["H", "2a", 0.3112, 0.5987, 0.0264], ["H", "2a", 0.3161, 0.3202, 0.5247], ["H", "2a", 0.3072, 0.3538, 0.9043], ["H", "2a", 0.443, 0.6546, 0.8318], ["H", "2a", 0.4115, -0.0084, 0.8382], ["H", "2a", 0.4455, 0.6338, 0.5966], ["H", "2a", 0.4838, 0.9766, 0.611], ["Ti", "2a", 0.4159, 0.8121, 0.2535], ["C", "2a", 0.0143, 0.1684, 0.3447], ["C", "2a", 0.0239, 0.2057, 0.1358], ["C", "2a", 0.0443, 0.752, 0.7613], ["C", "2a", 0.1501, 0.0789, 0.1431], ["C", "2a", 0.1415, 0.0437, 0.3444], ["C", "2a", 0.1897, 0.6056, 0.1933], ["C", "2a", 0.2227, 0.9467, 0.4507], ["C", "2a", 0.237, 0.0142, 0.042], ["C", "2a", 0.2556, 0.5611, 0.3107], ["C", "2a", 0.2766, 0.2838, 0.7135], ["C", "2a", 0.32, 0.5739, 0.1204], ["C", "2a", 0.326, 0.3715, 0.614], ["C", "2a", 0.3216, 0.3901, 0.8142], ["C", "2a", 0.3933, 0.5473, 0.7757], ["C", "2a", 0.3964, 0.5359, 0.6524], ["C", "2a", 0.4283, 0.5132, 0.3123], ["C", "2a", 0.4674, 0.5192, 0.1929], ["O", "2a", 0.1749, 0.9654, 0.5492], ["O", "2a", 0.1945, 0.0658, 0.9396], ["O", "2a", 0.3548, 0.9022, 0.0743], ["O", "2a", 0.3456, 0.847, 0.427]], "relaxed_in": "r²SCAN+rVV10", "starting_structure": "a measured one from the Crystallography Open Database"}, "ground_state": {"method": "r²SCAN+rVV10", "program": "dft", "energy_above_hull_meV_per_atom": 254, "magnetic_order": "none"}, "notes_on_the_results": {"notes": ["Electrons, whose edge lies at the zone-boundary point k = (0.5, 0.5, 0): 1.74 mₑ along a, 3.82 along b and 110 normal to the ab plane, with a harmonic mean of 3.55. Their density-of-states mass, with all bands and valleys, is 6.48 mₑ. Two bands meet at the edge, to within 5 meV.", "Holes, whose edge lies at the zone-boundary point k = (0.5, 0.5, 0): 5.87 mₑ along b, 7.93 along a and 200 normal to the ab plane, with a harmonic mean of 9.95. Their density-of-states mass, with all bands and valleys, is 14.1 mₑ. Two bands meet at the edge, to within 5 meV."], "on_the_method": {"known_error": "We have no test on crystals of molecules or on bands as narrow as its electrons' and holes', whose masses depend strongly on the functional, and whose real carriers often hop as small polarons."}}, "run_times": {"this_property": ["r²SCAN+rVV10 single point with band energies, 6 runs (72 atoms, 18 k-points): from 16 s (bands at 2 k-points) to 1.8 min (bands at 320 k-points) on 16 vCPUs, summing to 7.0 min.", "BoltzTraP2, band interpolation and Boltzmann transport (72 atoms, 10 bands, 269 irreducible k-points): 5 s on 4 vCPUs (Intel Xeon).", "Together these used 1.9 vCPU-hours."]}}